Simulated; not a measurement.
{"material": "amorphous In₂Ti₂O₇ on Si", "family": "amorphous insulators on silicon, germanium and other cubic channels", "design": {"channel": "Si", "host": "Ti", "guest": "In", "share": 0.5, "nitrogen": 0}, "what": "one cell of amorphous In₂Ti₂O₇", "formula": "In20Ti20O70", "method": "Quenched from the melt with the learned potential PET-MAD, which also gave the vibrations, and relaxed with its cell in r²SCAN (our DFT code). The gap with vibrations is from one snapshot, so its difference from the gap at rest is noisy. A gap is at Γ. It passes over one filled level for every 20 anions, and up to as many empty ones that are spread over fewer than ten atoms. The optical permittivity is from r²SCAN in VASP.", "check_against_measurements": {"summary": "This method failed its check, against internal photoemission from one group on 12 channels and photoemission from seven groups on silicon. Between channels, a change in the insulator's conduction edge over the channel's valence edge was 0.68 eV off (root mean square), where 0.5 was allowed and predicting no change gives 0.70. A change of insulator was 0.69 eV off for electrons, against 0.64, and 0.87 for holes, against 0.92. Without silica, both were about twice as far off as predicting no change. Against internal photoemission, the conduction edges of insulators other than silica lay 0.5 eV too low on silicon, on average, and 0.5 eV too high on germanium. Barriers for holes were 0.7 eV too high on average, and Al₂O₃'s and HfO₂'s on silicon 0.9 to 2.3 eV too high. Nine of the alloy channels weren't compared, SiGe among them. The channel's gap, which the barrier for electrons subtracts, is unchecked, as are the density, the permittivity and the bonds.", "properties": {}}, "caveats": ["By our own rule, a cell is partly crystallised if its cations' strongest Bragg peak is over half a perfect crystal's. Glassy ones have 0.15 to 0.4 of it, and some lie between.", "The hybrid's gaps of these glasses can miss those of real films by about 2 eV either way. Silica's is 9.9 eV against a measured 8.9 (Afanas'ev and Stesmans, 2000)."], "quench_ps": 14.7, "partly_crystallised": false, "density_g_cm3": 4.874, "optical_permittivity_zz": 4.286, "gap_ev": {"r2scan": 3.033, "hse06": 4.072, "dielectric_dependent_pbe0": 4.663, "dielectric_dependent_pbe0_with_vibrations": 4.475}, "cations": {"In": {"anions_around": 5.45, "median_bond_angstrom": 2.155}, "Ti": {"anions_around": 5.3, "median_bond_angstrom": 1.906}}, "largest_force_left_ev_angstrom": 0.037, "structure_from_learned_potential": {"lattice_angstrom": [[11.437, 0.0, 0.0], [0.0, 11.437, 0.0], [0.0, 0.0, 11.437]], "sites_fractional": [["O", 0.4851, 0.2633, 0.1195], ["Ti", 0.7826, 0.1207, 0.4245], ["O", 0.4885, 0.9499, 0.6652], ["O", 0.6026, 0.6396, 0.3206], ["O", 0.0806, 0.4226, 0.9285], ["Ti", 0.9886, 0.9922, 0.5789], ["Ti", 0.5507, 0.6663, 0.9988], ["Ti", 0.4477, 0.4099, 0.07], ["Ti", 0.4431, 0.4081, 0.4813], ["O", 0.3226, 0.0217, 0.1019], ["In", 0.9291, 0.516, 0.505], ["O", 0.7781, 0.6227, 0.5074], ["O", 0.2457, 0.592, 0.9691], ["O", 0.8615, 0.5072, 0.0316], ["O", 0.8848, 0.0621, 0.3241], ["O", 0.7011, 0.878, 0.2657], ["In", 0.9233, 0.9804, 0.86], ["O", 0.6957, 0.6986, 0.0928], ["O", 0.214, 0.8047, 0.1397], ["O", 0.8976, 0.1114, 0.9896], ["In", 0.8799, 0.2542, 0.679], ["In", 0.3846, 0.2045, 0.2649], ["In", 0.8638, 0.8306, 0.3217], ["O", 0.3746, 0.4671, 0.2021], ["O", 0.893, 0.6487, 0.7691], ["O", 0.3043, 0.5313, 0.7609], ["O", 0.0498, 0.1137, 0.498], ["In", 0.4183, 0.6462, 0.287], ["O", 0.0701, 0.925, 0.9635], ["O", 0.0473, 0.6879, 0.0562], ["Ti", 0.1672, 0.166, 0.7844], ["In", 0.3003, 0.9492, 0.6931], ["O", 0.4568, 0.658, 0.867], ["O", 0.7794, 0.2791, 0.4726], ["O", 0.9932, 0.2866, 0.1434], ["Ti", 0.6169, 0.1614, 0.1536], ["O", 0.4139, 0.6717, 0.1023], ["In", 0.9337, 0.4663, 0.1975], ["O", 0.0512, 0.659, 0.5218], ["O", 0.8358, 0.0935, 0.5906], ["In", 0.7193, 0.8804, 0.0795], ["O", 0.2554, 0.1222, 0.6513], ["O", 0.2588, 0.043, 0.8523], ["O", 0.2255, 0.6272, 0.2971], ["Ti", 0.1289, 0.7253, 0.3927], ["In", 0.7093, 0.4362, 0.955], ["In", 0.4856, 0.4991, 0.7577], ["In", 0.9885, 0.5809, 0.9133], ["O", 0.143, 0.1799, 0.9759], ["O", 0.7023, 0.2723, 0.0489], ["O", 0.5112, 0.3011, 0.3664], ["Ti", 0.7594, 0.1696, 0.9349], ["O", 0.0114, 0.1278, 0.7532], ["In", 0.0273, 0.7542, 0.6769], ["Ti", 0.6249, 0.6163, 0.4914], ["O", 0.3448, 0.7688, 0.6842], ["O", 0.6738, 0.0568, 0.049], ["O", 0.2037, 0.3131, 0.765], ["O", 0.8495, 0.6425, 0.2653], ["O", 0.7856, 0.2997, 0.8344], ["O", 0.528, 0.4107, 0.909], ["O", 0.8991, 0.905, 0.1392], ["O", 0.1214, 0.9144, 0.6477], ["Ti", 0.1979, 0.0294, 0.0023], ["In", 0.2499, 0.9434, 0.2788], ["O", 0.5172, 0.0686, 0.2404], ["O", 0.1088, 0.0077, 0.167], ["O", 0.9017, 0.8905, 0.7073], ["O", 0.9572, 0.4035, 0.6358], ["O", 0.1227, 0.4859, 0.1429], ["Ti", 0.1998, 0.6366, 0.1084], ["O", 0.664, 0.8166, 0.7122], ["In", 0.2093, 0.1862, 0.4921], ["Ti", 0.7632, 0.7339, 0.8114], ["O", 0.8129, 0.8364, 0.9223], ["O", 0.2981, 0.8296, 0.9152], ["Ti", 0.5079, 0.7842, 0.6472], ["O", 0.4587, 0.3746, 0.6285], ["O", 0.223, 0.2749, 0.2002], ["O", 0.5577, 0.8324, 0.9981], ["O", 0.0383, 0.7883, 0.2788], ["Ti", 0.1356, 0.32, 0.0721], ["O", 0.7051, 0.1943, 0.2862], ["O", 0.5859, 0.5143, 0.0935], ["In", 0.9542, 0.106, 0.1651], ["O", 0.6186, 0.4535, 0.4758], ["Ti", 0.675, 0.3432, 0.3683], ["O", 0.1232, 0.6765, 0.8077], ["O", 0.3021, 0.3704, 0.99], ["O", 0.7377, 0.0662, 0.8126], ["O", 0.2192, 0.8411, 0.4283], ["O", 0.7511, 0.4328, 0.2597], ["Ti", 0.0461, 0.8439, 0.1081], ["In", 0.6793, 0.9928, 0.658], ["Ti", 0.2891, 0.699, 0.832], ["In", 0.396, 0.8573, 0.072], ["O", 0.6796, 0.6159, 0.8798], ["In", 0.2031, 0.4383, 0.3068], ["O", 0.304, 0.087, 0.3742], ["O", 0.2845, 0.3413, 0.4378], ["O", 0.4185, 0.5609, 0.4494], ["O", 0.5482, 0.7841, 0.4933], ["O", 0.6572, 0.0243, 0.4745], ["Ti", 0.2288, 0.4378, 0.8642], ["In", 0.5541, 0.923, 0.3579], ["O", 0.4152, 0.8418, 0.2699], ["O", 0.0215, 0.4583, 0.3577], ["Ti", 0.7082, 0.5955, 0.21], ["O", 0.5616, 0.6222, 0.6454], ["O", 0.9351, 0.885, 0.4793]]}, "structure_after_r2scan": {"lattice_angstrom": [[11.416, -0.092, -0.062], [-0.092, 11.503, 0.197], [-0.062, 0.197, 11.352]], "sites_fractional": [["O", 0.4857, 0.2685, 0.1261], ["Ti", 0.7811, 0.117, 0.428], ["O", 0.486, 0.9431, 0.6711], ["O", 0.6035, 0.6384, 0.3192], ["O", 0.0768, 0.4234, 0.9265], ["Ti", 0.9899, 0.9912, 0.5831], ["Ti", 0.5503, 0.6695, 0.9954], ["Ti", 0.4469, 0.4133, 0.0709], ["Ti", 0.4464, 0.4054, 0.4841], ["O", 0.3241, 0.0198, 0.1008], ["In", 0.9301, 0.517, 0.5039], ["O", 0.7826, 0.6284, 0.5032], ["O", 0.2436, 0.5957, 0.9644], ["O", 0.861, 0.5081, 0.0317], ["O", 0.879, 0.0526, 0.3288], ["O", 0.7029, 0.8731, 0.2676], ["In", 0.9214, 0.9853, 0.862], ["O", 0.6923, 0.7022, 0.0927], ["O", 0.2145, 0.8043, 0.13], ["O", 0.896, 0.1131, 0.9924], ["In", 0.8752, 0.2519, 0.6764], ["In", 0.3849, 0.2097, 0.2733], ["In", 0.8668, 0.8284, 0.3273], ["O", 0.3761, 0.467, 0.204], ["O", 0.8914, 0.653, 0.7675], ["O", 0.3035, 0.5312, 0.7556], ["O", 0.0448, 0.1186, 0.5], ["In", 0.4195, 0.6474, 0.2831], ["O", 0.0715, 0.932, 0.9656], ["O", 0.045, 0.6901, 0.0517], ["Ti", 0.168, 0.1674, 0.7826], ["In", 0.3025, 0.9447, 0.7169], ["O", 0.4569, 0.6564, 0.8605], ["O", 0.7785, 0.2748, 0.4834], ["O", 0.9892, 0.2852, 0.1486], ["Ti", 0.6176, 0.1658, 0.1575], ["O", 0.4126, 0.6739, 0.0957], ["In", 0.9331, 0.4643, 0.1995], ["O", 0.0549, 0.6557, 0.5214], ["O", 0.8345, 0.0878, 0.5936], ["In", 0.7177, 0.8831, 0.0799], ["O", 0.2602, 0.1201, 0.6576], ["O", 0.2571, 0.0529, 0.8647], ["O", 0.2269, 0.6252, 0.2926], ["Ti", 0.1349, 0.7194, 0.391], ["In", 0.7092, 0.4374, 0.9527], ["In", 0.4847, 0.4973, 0.7568], ["In", 0.9881, 0.5812, 0.9107], ["O", 0.136, 0.1896, 0.9775], ["O", 0.7017, 0.2741, 0.0482], ["O", 0.5158, 0.2978, 0.3755], ["Ti", 0.7575, 0.1708, 0.937], ["O", 0.0112, 0.1279, 0.7529], ["In", 0.0234, 0.7574, 0.6681], ["Ti", 0.6286, 0.6169, 0.4902], ["O", 0.3431, 0.7612, 0.6692], ["O", 0.6721, 0.0599, 0.0565], ["O", 0.2028, 0.3162, 0.7615], ["O", 0.8514, 0.6412, 0.2643], ["O", 0.7829, 0.301, 0.8331], ["O", 0.5277, 0.4102, 0.9107], ["O", 0.8999, 0.9053, 0.1401], ["O", 0.1253, 0.9174, 0.6506], ["Ti", 0.1903, 0.043, 0.0128], ["In", 0.2602, 0.9402, 0.2754], ["O", 0.5161, 0.0737, 0.2467], ["O", 0.1091, 0.0068, 0.1722], ["O", 0.9041, 0.892, 0.7125], ["O", 0.9517, 0.4053, 0.6401], ["O", 0.1214, 0.4863, 0.1411], ["Ti", 0.1982, 0.6379, 0.1028], ["O", 0.6652, 0.8156, 0.7071], ["In", 0.2111, 0.176, 0.493], ["Ti", 0.7656, 0.7393, 0.8115], ["O", 0.8116, 0.8399, 0.9243], ["O", 0.3077, 0.8337, 0.8855], ["Ti", 0.5053, 0.7792, 0.6431], ["O", 0.4579, 0.3709, 0.6337], ["O", 0.2219, 0.2756, 0.2015], ["O", 0.5567, 0.8353, 0.9901], ["O", 0.0408, 0.7868, 0.2787], ["Ti", 0.1296, 0.3224, 0.0751], ["O", 0.709, 0.1987, 0.2899], ["O", 0.5858, 0.5166, 0.0923], ["In", 0.9518, 0.1021, 0.1707], ["O", 0.6215, 0.4546, 0.4795], ["Ti", 0.677, 0.3426, 0.3762], ["O", 0.1231, 0.673, 0.7978], ["O", 0.301, 0.3741, 0.989], ["O", 0.7361, 0.0683, 0.8154], ["O", 0.2262, 0.8341, 0.4251], ["O", 0.7528, 0.4333, 0.2643], ["Ti", 0.0444, 0.8425, 0.108], ["In", 0.6718, 0.9945, 0.6636], ["Ti", 0.2883, 0.6923, 0.8164], ["In", 0.3908, 0.8588, 0.0546], ["O", 0.6803, 0.6197, 0.8803], ["In", 0.2053, 0.4368, 0.3077], ["O", 0.3028, 0.0824, 0.3749], ["O", 0.2912, 0.3312, 0.4336], ["O", 0.4164, 0.5554, 0.4471], ["O", 0.5474, 0.7826, 0.4891], ["O", 0.6542, 0.0233, 0.4752], ["Ti", 0.2245, 0.4365, 0.8607], ["In", 0.5559, 0.9216, 0.354], ["O", 0.4193, 0.8396, 0.2612], ["O", 0.0241, 0.4568, 0.3602], ["Ti", 0.7091, 0.5955, 0.2099], ["O", 0.5641, 0.6205, 0.6434], ["O", 0.9423, 0.8776, 0.487]]}, "run_times": ["r²SCAN and HSE06 on the channel's crystal in our DFT code (8 atoms): 26 s on 16 vCPUs (Intel Xeon).", "melt, quench and vibrations of the glass with PET-MAD, 6 runs (110 atoms): 2,303 to 4,123 s each on 4 vCPUs (AMD EPYC).", "r²SCAN relaxation of the glass in our DFT code, 6 runs (110 atoms): 194 to 642 s each on 16 vCPUs (AMD EPYC).", "levels of the glass in our DFT code, once with HSE06 and twice with dielectric-dependent PBE0, 6 runs (110 atoms): 297 to 494 s each on 16 vCPUs (AMD EPYC).", "melt and quench of the insulator on the channel with PET-MAD, 10 runs (225 atoms): 686 to 1,303 s each on 16 vCPUs (AMD EPYC, Intel Xeon).", "r²SCAN relaxation of the stack in our DFT code, 10 runs (225 atoms): 194 to 489 s each on 16 vCPUs (AMD EPYC, Intel Xeon)."]}